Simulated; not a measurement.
{"formula": "CoMn2(PO4)3", "space_group": "P-1", "property": "refractive index and optical absorption", "method": {"name": "r²SCAN+U by independent particles, moved to HSE06's gap, without excitons, local fields, phonons or spin–orbit coupling", "program": "dft", "known_error": "We have no test on magnets, and in our tests on 54 other crystals with direct gaps over 1.2 eV, it missed the refractive index measured below the gap by 3% on average."}, "notes": ["The onsets share the error of HSE06's gap. In our tests on 44 magnetic insulators of 3d metals, HSE06 missed the measured gap, mostly an edge of absorption, by 0.7 eV on average, and was usually too wide.", "Coordinates of k are in the reciprocal axes of the conventional cell.", "The remaining notes are on the crystal's structure and ground state.", "In our tests on oxides, the gap in r²SCAN with a U missed measured ones by 0.5 eV on average, and was about as often too wide as too narrow.", "r²SCAN+U can choose the wrong magnetic order, or give one to a crystal that really has none.", "With a U, an order of the d orbitals can distort a crystal far more than it really does."], "caution": "Some of these results are doubtful; see the notes after them.", "values": {"refractive_index_at_long_wavelengths": 1.99, "electronic_permittivity": 3.97, "refractive_index_at_589_nm": 2.29, "refractive_index_at_589_nm_by_polarisation": {"at 4° from b": 2.12, "at 3° from a": 2.15, "nearly perpendicular to the ab plane": 2.58}, "birefringence_at_long_wavelengths": 0.126, "birefringence_at_589_nm": 0.459, "abbe_number": null, "onset_of_direct_absorption_at_1_per_μm_eV": 2.29, "onset_above_band_gap_eV": 0.18, "onset_of_direct_absorption_at_10_per_μm_eV": 2.38, "direct_absorption_at_589_nm_per_μm": 0, "efficiency_of_an_ideal_solar_cell_0.5_μm_thick_by_direct_absorption_percent": 14.4}, "structure": {"cell": {"a": 8.214, "b": 8.401, "c": 8.422, "alpha": 118.94, "beta": 119.04, "gamma": 90.3}, "sites": [["Co", "1a", 0, 0, 0], ["Co", "1e", 0.5, 0.5, 0], ["Mn", "2i", 0.1381, 0.8545, 0.7119], ["Mn", "2i", 0.3584, 0.6424, 0.2843], ["P", "2i", 0.0474, 0.5451, 0.7972], ["P", "2i", 0.2498, 0.0378, 0.4963], ["P", "2i", 0.4601, 0.2552, 0.2192], ["O", "2i", 0.0263, 0.3929, 0.592], ["O", "2i", 0.0597, 0.7443, 0.8314], ["O", "2i", 0.0872, 0.0574, 0.3169], ["O", "2i", 0.1178, 0.4953, 0.1779], ["O", "2i", 0.1896, 0.0045, 0.6233], ["O", "2i", 0.2502, 0.5672, 0.9867], ["O", "2i", 0.2591, 0.1045, 0.0526], ["O", "2i", 0.3116, 0.8767, 0.3732], ["O", "2i", 0.3829, 0.8115, 0.8169], ["O", "2i", 0.4151, 0.2351, 0.6748], ["O", "2i", 0.4506, 0.4257, 0.1871], ["O", "2i", 0.4908, 0.6789, 0.5545]], "relaxed_in": "r²SCAN+U (U = 2.3 eV on Co and 1.7 eV on Mn)", "starting_structure": "a calculated one from the Materials Project"}, "ground_state": {"method": "r²SCAN+U", "program": "dft", "energy_above_hull_meV_per_atom": 34, "magnetic_order": "ferrimagnetic", "kind_of_order_is_decided_in_this_method": false}, "notes_on_the_results": {"notes": ["Every transition is moved up by 1.26 eV, which makes the least direct gap 2.20 eV, as in HSE06. The band gap in HSE06 is 2.11 eV, and without phonons nothing is absorbed between the two.", "The transition across r²SCAN+U's least direct gap, at a point near k = (0.01, 0, −0.33), is forbidden or nearly so: its Kane energy 2|p|²/m is under 0.01 eV. No transition at that point up to 3.0 eV higher has a mean Kane energy of 1 eV.", "The polarisations' onsets lie close together: their spread, from where one reaches 1 per μm to where all do, is 0.04 eV.", "Up to 9 eV, the mean ε₂, smoothed by 0.1 eV, has peaks of 4.3 at 2.5 eV, 2.1 at 3.7 eV, 2.7 at 5.0 eV and 2.2 at 6.8 eV.", "The mean index doesn't rise from 656 nm to 486, where it is 2.17 and 2.08, so it has no Abbe number.", "Sunlight (AM1.5G) offers 12.3 mA/cm² above the band gap of 2.11 eV, of which a film 500 nm thick on a mirror, with no reflection at its front, absorbs 8.7 by direct transitions. With only the radiative loss of a perfect absorber with that gap, a film's efficiency would be 14.4%. That is as uncertain as the absorption near the edge.", "The shift exceeds the gap that it corrects, so the strength of the absorption near the edge is uncertain. Where that absorption is strong, the index is uncertain too, even at long wavelengths. In a magnet one shift for all transitions is crude, and those within an ion's own shell, which colour many such crystals, are missing.", "The remaining notes are on the crystal's structure and ground state.", "The crystal's relaxation began in space group R-3c with 36 atoms in the primitive cell, and didn't keep that symmetry.", "The magnetic order is undecided, since the lowest states are too close to rank with confidence."]}, "run_times": {"this_property": ["HSE06 single point with band energies (36 atoms, 3×3×3 k-mesh, bands at 8 k-points, spin-polarised): 4.3 min on 16 vCPUs (AMD EPYC).", "r²SCAN+U single point with independent-particle optics (36 atoms, 5×5×5 k-mesh, 263 bands, k·p interpolation between the k-points, spin-polarised): 8.7 min on 16 vCPUs (AMD EPYC).", "r²SCAN+U single point with independent-particle optics (36 atoms, 5×5×5 k-mesh, 1 k-point for the optics, 75 empty bands, spin-polarised): 13 min on 16 vCPUs (Intel Xeon).", "Together these used 6.9 vCPU-hours."]}}